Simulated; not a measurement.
{"formula": "PtGaGe", "space_group": "F-43m", "property": "Bader charges", "method": {"name": "r²SCAN, with Bader's analysis of the density", "program": "our DFT code", "known_error": "In our tests on over 100 crystals, our DFT code's and VASP's mean charges of an element differed by 0.01 e in the median, and by about 0.3 e at most, in perchlorates, where our DFT code's match a calculation with all the electrons."}, "notes": ["A Bader charge is not an oxidation state: in a salt it's usually smaller, and in an alloy it also counts how the atoms share the space.", "Our own script averages the atoms' charges, and gives any maximum of the density on a bond between two like atoms of a non-metal or metalloid to those atoms.", "Electrons between the atoms, as in an electride, count as an atom's unless the density has a maximum there.", "The values leave out spin–orbit coupling."], "values": {"mean_charges_e": {"Pt": -1.2, "Ga": 0.75, "Ge": 0.45}, "mean_basin_volumes_Å3": {"Pt": 22.7, "Ga": 13.8, "Ge": 16.5}}, "structure": {"cell": {"a": 5.967}, "sites": [["Pt", "4a", 0, 0, 0], ["Ga", "4c", 0.25, 0.25, 0.25], ["Ge", "4d", 0.75, 0.75, 0.75]], "relaxed_in": "r²SCAN", "starting_structure": "a calculated one from the Open Quantum Materials Database"}, "ground_state": {"method": "r²SCAN", "program": "our DFT code", "energy_above_hull_meV_per_atom": 0, "magnetic_order": "none"}, "run_times": {"this_property": ["Our DFT code, r²SCAN single point with Bader charges (3 atoms, 16×16×16 k-mesh): 12 s on 4 vCPUs (AMD EPYC)."]}}